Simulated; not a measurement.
{"formula": "YAuZn3", "space_group": "Cmcm", "property": "electric field gradients and quadrupole couplings", "method": {"name": "r²SCAN", "program": "dft", "known_error": "These runs use's own PAW data, which differ from the ground state's."}, "notes": ["The gradients are for atoms at rest. Vzz is the tensor's principal value of largest size. A coupling is the size of eQVzz/h, for the isotope's tabulated quadrupole moment Q (Stone, IAEA, INDC(NDS)-0833, 2021). A site's number counts its element's sites in the structure's order.", "Spin–orbit coupling is left out, which can move the gradients at and beside Au. In our tests it moved some heavy elements' by next to nothing, and Bi's in Bi₂Se₃ by over half."], "caution": "Some of these results are doubtful; see the notes after them.", "values": {"sites": {"Y": {"Vzz_1e21_V_per_m2": 6.22, "asymmetry": 0.01}, "Au": {"Vzz_1e21_V_per_m2": -9.9, "asymmetry": 0.39, "Vzz_axis": "along b (towards a neighbouring Zn)", "isotope": "197Au", "quadrupole_coupling_size_MHz": 131, "highest_NQR_line_MHz": 67.1}, "Zn1": {"Vzz_1e21_V_per_m2": -3.12, "asymmetry": 0.22, "isotope": "67Zn", "quadrupole_coupling_size_MHz": 9.21, "highest_NQR_line_MHz": 2.74}, "Zn2": {"Vzz_1e21_V_per_m2": -3.12, "asymmetry": 0.05, "isotope": "67Zn", "quadrupole_coupling_size_MHz": 9.2, "highest_NQR_line_MHz": 2.76}}}, "structure": {"cell": {"a": 5.677, "b": 11.495, "c": 5.687}, "sites": [["Y", "4c", 0, 0.2505, 0.25], ["Au", "4c", 0, 0.8521, 0.25], ["Zn", "4c", 0, 0.632, 0.25], ["Zn", "8e", 0.2498, 0, 0]], "relaxed_in": "r²SCAN", "starting_structure": "a calculated one from the Alexandria database"}, "ground_state": {"method": "r²SCAN", "program": "dft", "energy_above_hull_meV_per_atom": 32, "magnetic_order": "none"}, "notes_on_the_results": {"notes": ["By Löwdin's projections in the DFT code, Au's d orbitals hold 9.68 electrons, and dxy + dx²−y² − (dxz + dyz)/2 − dz² is −0.01, with z along the axis of Vzz. These counts move charge from anions to cations, so they compare only between sites with like neighbours, and to about 0.03 electron. A positive imbalance makes Vzz more positive, but uneven p orbitals, which aren't counted, often outweigh it.", "The gradient at Au is less sure than the known error says. Those of linear gold(I) were 11 to 38% too small, and those of square-planar gold(III) up to 1.9 mm/s off, most of all where the measured one is near zero.", "At Y, Zn1 and Zn2, a coarser mesh of k-points may change the gradient by up to a quarter, or by 0.04 × 10²¹ V/m² where it is small."]}, "run_times": {"this_property": ["r²SCAN single point with electric field gradients (10 atoms, 2,160 k-points): 3.0 min on 4 vCPUs (Intel Xeon).", "r²SCAN single point with electric field gradients on a coarser k-mesh as a check (10 atoms, 1,152 k-points): 43 s on 4 vCPUs (Intel Xeon).", "r²SCAN single point (10 atoms, 560 k-points): 45 s on 4 vCPUs (AMD EPYC).", "Together these used 18 vCPU-minutes."]}}